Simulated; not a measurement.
{"formula": "ZrPtZn5", "space_group": "P4/mmm", "property": "optical response and colour of a metal", "method": {"name": "r²SCAN", "program": "dft", "known_error": "In our tests on 21 metals, its reflectance near 633 nm missed the measured one by 4 percentage points in the median, but by 19 to 28 in copper, TiN and AuAl₂, and in an earlier test by 38 in VN."}, "notes": ["The spectrum is that of independent particles, without local fields or spin–orbit coupling. The free electrons' damping isn't calculated, but taken as 0.1 eV. The transitions between bands are smeared by 0.1 eV, and their lifetimes, which would smooth peaks and dips, are left out.", "A reflectance is a flat surface's at normal incidence, and the colour is that of its mirror reflection in daylight. They and ε are means over polarisations. The film is free-standing and has that mean ε, and the sunlight is AM1.5G. The sphere is far smaller than the wavelength, and a value for a range is a mean over photon energy. The dip is the lowest clear local minimum from 390 to 750 nm, and its place is only rough.", "The lowest plasmon is taken as the first energy at which ε₁ rises through zero with an ε₂ under 2, or under 5 if that zero is sharp. The strongest peak of energy loss can lie far higher. Over 8 eV ε₁ often grazes zero, so the plasmon can be many eV wide, and another zero could have counted. Its energy hasn't been tested against measurement."], "structure": {"cell": {"a": 4.293, "c": 6.323}, "sites": [["Zr", "1a", 0, 0, 0], ["Pt", "1b", 0, 0, 0.5], ["Zn", "1c", 0.5, 0.5, 0], ["Zn", "4i", 0, 0.5, 0.285]], "relaxed_in": "r²SCAN", "starting_structure": "a calculated one from the Alexandria database"}, "values": {"unscreened_plasma_energy_of_free_electrons_eV": 4.93, "least_unscreened_plasma_energy_over_polarisations_eV": 4.72, "polarisation_of_plasmon_and_onset": "along c", "lowest_plasmon_eV": 14.45, "interband_onset_eV": null, "reflectance_percent": {"450 nm": 46, "550 nm": 50, "633 nm": 46, "650 nm": 46}, "permittivity_at_633_nm": {"ε1": -0.37, "ε2": 13}, "dip_in_reflectance": {"wavelength_nm": 650, "reflectance_percent": 46}, "interband_ε2": {"0.5 eV": 39, "0.75 eV": 33, "1 eV": 22, "1.25 eV": 16, "1.5 eV": 16, "2 eV": 13, "3 eV": 13, "5 eV": 8.0}, "plasmonic_quality_−ε1/ε2_at_633_nm": 0.03, "colour_CIELAB": {"L*": 76, "a*": -3, "b*": 4, "C*": 5}, "sunlight_absorbed_by_an_opaque_piece_percent": 44, "daylight_through_a_10_nm_film_percent": 34, "width_of_hyperbolic_range_eV": 0.0, "absorption_of_a_small_sphere_in_water_um2_per_um3": {"400 to 700 nm": 17, "700 to 1350 nm": 8.1}, "mean_interband_ε2_from_800_to_2500_nm": 25}, "ground_state": {"method": "r²SCAN", "program": "dft", "energy_above_hull_meV_per_atom": 25, "magnetic_order": "none"}, "notes_on_the_results": {"notes": ["The free electrons' plasma energy is 4.93 eV (4.7 across c and 5.3 along c). The plasmon is given for light polarised along c, where the crystal conducts best. That polarisation's ε₁ first rises through zero at 3.09 eV, but with an ε₂ of 6.7 that is too damped to count as a plasmon. The lowest zero that is sharp, or has little loss, is the plasmon at 14.45 eV.", "For light polarised along c, the ε₂ of the transitions between bands is already over 1 at 0.3 eV, the lowest energy that is looked at, so no onset is given. A clear window, in which it stays under 1 just above the plasmon, is looked for only where the plasmon lies under 5 eV.", "At 633 nm, by axis, ε is 5.9 + 9.4i across c and −13 + 21i along c. Depending on the polarisation, it reflects 35% across c and 68% along c, a contrast of 33 points.", "Between 0.5 and 5 eV, a small sphere of it in water absorbs with its most prominent peak at 1.76 eV, where its cross-section for each volume is 12 μm² per μm³ and ε is 1.5 + 10i for the polarisation that absorbs most. By 5 eV that cross-section has risen further, to 63. The sphere's plasmon needs ε₁ near −3.5 and a small ε₂.", "From 1.61 eV to 3.08 eV, ε₁ is negative for one polarisation and positive for another, and that is the widest of several such stretches. But to count as hyperbolic it has to be larger in size than ε₂ in both, and no such range is 0.05 eV wide. Within that stretch it comes nearest at 2.04 eV, where ε is 7.6 + 11i across c and −14 + 18i along c."]}, "run_times": {"this_property": ["r²SCAN single point with independent-particle optics (7 atoms, 490 k-points, 245-point k-mesh for the optics, 94 bands, k·p interpolation between the k-points): 55 s on 4 vCPUs (AMD EPYC)."]}}